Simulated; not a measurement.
{"formula": "Re2C", "space_group": "P6_3/mmc", "property": "relaxed structure and ground state", "method": {"name": "r²SCAN+rVV10", "program": "dft", "spin_orbit_shift_from": {"band gap": "r²SCAN+rVV10+SOC", "formation energy": "r²SCAN+rVV10+SOC"}, "in_general": "The crystal is relaxed with density functional theory in a plane-wave PAW code, using r²SCAN+rVV10, with spin. That is r²SCAN, a meta-GGA functional, with the nonlocal rVV10 term for dispersion forces. DFT starts from a learned potential's guess (PET-MAD or PET-OMat) where that lies near the starting structure, and from the starting structure too where the guess goes far. A few collinear magnetic orders are tried wherever a moment survives, and the relaxation keeps the starting symmetry unless such an order lowers it. All this is at 0 K, for perfectly ordered crystals, without zero-point energy, spin–orbit coupling or a Hubbard U."}, "values": {"volume_Å3_per_atom": 11.45, "density_g_per_cm3": 18.59, "formation_energy_eV_per_atom": -0.104, "cohesive_energy_eV_per_atom": 8.01, "band_gap_eV": 0.0, "formation_energy_with_spin_orbit_eV_per_atom": -0.071, "band_gap_with_spin_orbit_eV": 0.0, "magnetic_order": "none"}, "structure": {"cell": {"a": 2.84, "c": 9.834}, "sites": [["Re", "4f", "1/3", "2/3", 0.6083], ["C", "2c", "1/3", "2/3", 0.25]], "relaxed_in": "r²SCAN+rVV10", "starting_structure": "a calculated one from the Materials Project", "before_relaxation": {"space_group": "P6_3/mmc", "cell": {"a": 2.856, "c": 9.863}, "sites": [["Re", "4f", "1/3", "2/3", 0.6083], ["C", "2c", "1/3", "2/3", 0.25]]}}, "notes_on_the_results": {"notes": ["Relaxed Re₂C: space group P6_3/mmc, 6 atoms in the primitive cell, 11.45 Å³ per atom, 18.59 g/cm³", "Neighbours: Re has 3 C at 2.15 Å and 10 Re (3 at 2.69, 1 at 2.79 and 6 at 2.84 Å). C has 6 Re at 2.15 Å [CRe₆ trigonal prism].", "Formation energy: −0.104 eV per atom, from hcp Re (space group P6_3/mmc) and graphite (space group P6_3/mmc).", "Magnetism: no moments. No lower state came from starting with parallel spins.", "Band gap (r²SCAN+rVV10): none, so it is a metal. The density of states at the Fermi level, averaged over about 0.1 eV, is 0.24 per eV per atom.", "In r²SCAN+rVV10 it is a metal with spin–orbit coupling and without it. The coupling raises the density of states at the Fermi level by 0.01 per eV per atom, to 0.25.", "In r²SCAN+rVV10 the coupling raises the formation energy by 0.033 eV per atom, to −0.071."]}, "run_times": {"this_calculation": ["r²SCAN+rVV10 single point, 5 runs (6 atoms): from 4 s (576 k-points, light settings) to 8 s (576 k-points, spin-polarised, light settings) on 4 vCPUs (AMD EPYC), summing to 29 s.", "r²SCAN+rVV10 relaxation (6 atoms, 676 k-points, 5 steps): 6 s on 4 vCPUs (AMD EPYC).", "r²SCAN+rVV10 relaxation (6 atoms, 1,445 k-points, 5 steps): 5 s on 16 vCPUs (AMD EPYC).", "r²SCAN+rVV10 single point with band energies (6 atoms, 784 k-points, bands at 248 k-points): 10 s on 4 vCPUs (AMD EPYC).", "r²SCAN+rVV10 single point with density of states (6 atoms, 300 k-points, 2,400-point k-mesh for the density of states): 6 s on 4 vCPUs (AMD EPYC).", "r²SCAN+rVV10+SOC single point with density of states (6 atoms, 300 k-points, 2,400-point k-mesh for the density of states): 7 s on 16 vCPUs (AMD EPYC).", "Together these used 6.6 vCPU-minutes."]}}